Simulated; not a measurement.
{"formula": "SrCePd2Sb2", "space_group": "P-3m1", "property": "magnetic ground state among collinear orders", "method": {"name": "r²SCAN+rVV10", "program": "dft", "known_error": "On compounds of Ce, Yb and the actinides in our tests, it told rightly whether a magnet has a net moment or is an antiferromagnet in 29 of 41, and gave moments to 30 of 43 that have no magnetic order. Its competing phases and elements may have used any of our builds. Put on one zero, their energies agreed within 0.13 meV per atom in nine of ten, but about one magnetic run in fifty ended in another state."}, "notes": ["The moments are spins alone, and a site's is that within a sphere whose radius is about 0.4 of its atom's shortest bond.", "The values with spin–orbit coupling rest on a further run, with no atom moved and the spins started along c. All the others leave it out. A small change in Ce's spin doesn't show that the coupling matters little.", "The polarisation is averaged over about 0.1 eV.", "r²SCAN leaves the 4f electron of trivalent Ce at the Fermi level, which can make an insulator a metal. A partly filled 4f shell has several states in r²SCAN, and a calculation can end in one that is up to 0.1 eV per atom above the lowest.", "r²SCAN+rVV10 can give a metal moments that are too large, or that the real one lacks, and can choose the wrong order.", "The moment on Ce is the spin alone, without the orbital moment, which opposes the spin and is usually larger."], "caution": "Some of these results are doubtful; see the notes after them.", "structure": {"cell": {"a": 4.561, "c": 8.502}, "sites": [["Sr", "1a", 0, 0, 0], ["Ce", "1b", 0, 0, 0.5], ["Pd", "2d", "1/3", "2/3", 0.2665], ["Sb", "2d", "1/3", "2/3", 0.7378]], "relaxed_in": "r²SCAN+rVV10", "starting_structure": "a calculated one from the Alexandria database"}, "values": {"magnetic_order": "ferromagnetic", "kind_of_order_is_decided_in_this_method": false, "net_moment_μB_per_formula_unit": 0.8, "magnetisation_T": 0.061, "site_moments_μB": {"Ce": 0.91}, "spin_polarisation_at_fermi_level_percent": 58, "with_spin_orbit": {"sizes_of_spin_moments_μB": {"Ce": 0.89}, "net_spin_moment_μB_per_formula_unit": 0.81}, "without_it_on_the_same_k_points": {"sizes_of_spin_moments_μB": {"Ce": 0.91}, "net_spin_moment_μB_per_formula_unit": 0.83}, "list_of_orders": [{"order": "parallel spins", "energy_meV_per_magnetic_atom": 0}, {"order": "spins opposed in none of the Ce–Ce pairs at 4.57 Å and all at 8.47 Å", "energy_meV_per_magnetic_atom": 2.9}, {"order": "spins opposed in 2/3 of the Ce–Ce pairs at 4.57 Å and half at 8.47 Å", "energy_meV_per_magnetic_atom": 6.7}, {"order": "spins opposed in 2/3 of the Ce–Ce pairs at 4.57 Å and all at 8.47 Å", "energy_meV_per_magnetic_atom": 6.8}]}, "ground_state": {"method": "r²SCAN+rVV10", "program": "dft", "energy_above_hull_meV_per_atom": 0}, "notes_on_the_results": {"notes": ["By their coarse meshes of k-points, the list's energies can be several meV off.", "The magnetic order is undecided, since the lowest states are too close to rank with confidence. One of them has opposed spins and no net moment, and the values are for another.", "This is the lowest state found from six collinear starts. The list's distances and energies, per Ce, are from rougher runs with fewer k-points, on the structure relaxed from parallel spins. With the full k-points, and relaxed only where that promised a gain, the best other state lies 3.6 meV per Ce higher. The list leaves out further states, from +9.5 up."]}}